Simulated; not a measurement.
{"material": "amorphous Ta₂O₅ on InGaP₂", "family": "amorphous insulators on silicon, germanium and other cubic channels", "design": {"channel": "InGaP2", "host": "Ta", "guest": null, "share": 0.5, "nitrogen": 0}, "what": "one periodic stack of amorphous Ta₂O₅ and InGaP₂(001), with two interfaces", "formula": "Ga24In24Ta36O102P40", "method": "A stack is periodic, with two abrupt interfaces on InGaP₂(001), and has no native oxide, interlayer, hydrogen or fixed charge. Both of the channel's faces end in Ga and In. The insulator has just enough extra anions to take the electrons of the faces' cut bonds. The channel is an unstrained, ordered cell of eight atoms, and not a random alloy. The insulator was melted and quenched between the faces by the learned potential PET-MAD, with every mass set to 25 u, under restraints that keep the channel whole, its back bonds free of anions, the anions apart and the film unpolarised. Then r²SCAN relaxed it for up to about eight steps at one k-point, with the channel's inner planes held, and lined up the two sides by the potentials at their atoms. The insulator's edges are medians over 6 cells of the glass alone, which PET-MAD quenched and r²SCAN relaxed. They are from PBE0 with 1/ε∞ of exact exchange, in one snapshot of PET-MAD's zero-point and 300 K vibrations. The channel's edges are HSE06's at r²SCAN's lattice, with the valence edge raised as spin–orbit coupling raises r²SCAN's. The code is our DFT code, but for the channel's lattice and spin–orbit shift and the glass's ε∞, which are VASP's.", "check_against_measurements": {"summary": "This method failed its check, against internal photoemission from one group on 12 channels and photoemission from seven groups on silicon. Between channels, a change in the insulator's conduction edge over the channel's valence edge was 0.68 eV off (root mean square), where 0.5 was allowed and predicting no change gives 0.70. A change of insulator was 0.69 eV off for electrons, against 0.64, and 0.87 for holes, against 0.92. Without silica, both were about twice as far off as predicting no change. Against internal photoemission, the conduction edges of insulators other than silica lay 0.5 eV too low on silicon, on average, and 0.5 eV too high on germanium. Barriers for holes were 0.7 eV too high on average, and Al₂O₃'s and HfO₂'s on silicon 0.9 to 2.3 eV too high. Nine of the alloy channels weren't compared, SiGe among them. The channel's gap, which the barrier for electrons subtracts, is unchecked, as are the density, the permittivity and the bonds.", "properties": {}}, "caveats": ["The potential feels no long-range field, and it sets where the ions near the interface end up, and so the interface's dipole. Melting eight pairs again in r²SCAN moved their mean barriers by up to 0.7 eV, and the standard errors leave that out.", "A stack has a gap if r²SCAN gives it over 0.3 eV at its one k-point. The others are averaged in, and the mean is unsound if they are the majority.", "By our own rule, a cell is partly crystallised if its cations' strongest Bragg peak is over half a perfect crystal's. Glassy ones have 0.15 to 0.4 of it, and some lie between.", "The hybrid's gaps of these glasses can miss those of real films by about 2 eV either way. Silica's is 9.9 eV against a measured 8.9 (Afanas'ev and Stesmans, 2000)."], "this_stack": {"electron_barrier_ev": 1.31, "hole_barrier_ev": 2.628, "r2scan_gap_at_one_k_point_ev": 1.771}, "mean_of_all_stacks": {"electron_barrier_ev": 1.179, "hole_barrier_ev": 2.759, "percent_with_a_gap": 100.0}, "partly_crystallised": false, "strongest_bragg_peak_of_the_cations": 0.389, "mean_atom_of_the_channel_faces": {"bonds_to_insulator_anions": 2.438, "bonds_to_insulator_cations": 0.125, "bonds_along_the_face": 0.0, "share_with_under_four_bonds": 0.0}, "largest_force_left_ev_angstrom": 0.318, "quench_ps": 13.8, "structure_from_learned_potential": {"lattice_angstrom": [[11.355, 0.0, 0.0], [0.0, 11.355, 0.0], [0.0, 0.0, 33.564]], "sites_fractional": [["Ga", 0.0161, 0.0011, 0.4186], ["In", 0.2626, 0.2666, 0.434], ["Ga", 0.0084, 0.5074, 0.4135], ["In", 0.2134, 0.7154, 0.4235], ["Ga", 0.5038, 0.0165, 0.4158], ["In", 0.7292, 0.2403, 0.4365], ["Ga", 0.4885, 0.4849, 0.4078], ["In", 0.6969, 0.6974, 0.4272], ["P", 0.1219, 0.3655, 0.3795], ["P", 0.3776, 0.1398, 0.3797], ["P", 0.1111, 0.8616, 0.378], ["P", 0.3781, 0.6324, 0.3785], ["P", 0.6226, 0.3584, 0.3787], ["P", 0.8851, 0.1342, 0.3853], ["P", 0.6161, 0.8682, 0.3828], ["P", 0.8706, 0.6288, 0.3813], ["Ga", 0.9995, 0.2483, 0.3392], ["In", 0.2486, 0.9987, 0.3399], ["Ga", 0.9912, 0.7472, 0.3373], ["In", 0.2474, 0.4967, 0.3376], ["Ga", 0.498, 0.2479, 0.3366], ["In", 0.756, 0.0007, 0.3414], ["Ga", 0.4993, 0.7537, 0.3379], ["In", 0.749, 0.496, 0.3378], ["P", 0.1144, 0.125, 0.296], ["P", 0.3856, 0.375, 0.296], ["P", 0.1144, 0.625, 0.296], ["P", 0.3856, 0.875, 0.296], ["P", 0.6144, 0.125, 0.296], ["P", 0.8856, 0.375, 0.296], ["P", 0.6144, 0.625, 0.296], ["P", 0.8856, 0.875, 0.296], ["Ga", 0.0, 0.0, 0.2537], ["In", 0.25, 0.25, 0.2537], ["Ga", 0.0, 0.5, 0.2537], ["In", 0.25, 0.75, 0.2537], ["Ga", 0.5, 0.0, 0.2537], ["In", 0.75, 0.25, 0.2537], ["Ga", 0.5, 0.5, 0.2537], ["In", 0.75, 0.75, 0.2537], ["P", 0.1144, 0.375, 0.2114], ["P", 0.3856, 0.125, 0.2114], ["P", 0.1144, 0.875, 0.2114], ["P", 0.3856, 0.625, 0.2114], ["P", 0.6144, 0.375, 0.2114], ["P", 0.8856, 0.125, 0.2114], ["P", 0.6144, 0.875, 0.2114], ["P", 0.8856, 0.625, 0.2114], ["Ga", 0.0, 0.25, 0.1692], ["In", 0.25, 0.0, 0.1692], ["Ga", 0.0, 0.75, 0.1692], ["In", 0.25, 0.5, 0.1692], ["Ga", 0.5, 0.25, 0.1692], ["In", 0.75, 0.0, 0.1692], ["Ga", 0.5, 0.75, 0.1692], ["In", 0.75, 0.5, 0.1692], ["P", 0.1144, 0.125, 0.1269], ["P", 0.3856, 0.375, 0.1269], ["P", 0.1144, 0.625, 0.1269], ["P", 0.3856, 0.875, 0.1269], ["P", 0.6144, 0.125, 0.1269], ["P", 0.8856, 0.375, 0.1269], ["P", 0.6144, 0.625, 0.1269], ["P", 0.8856, 0.875, 0.1269], ["Ga", 0.9998, 0.9988, 0.0834], ["In", 0.2537, 0.2464, 0.0841], ["Ga", 0.0055, 0.4966, 0.083], ["In", 0.2487, 0.7476, 0.0833], ["Ga", 0.5004, 0.001, 0.0851], ["In", 0.7584, 0.2433, 0.0837], ["Ga", 0.5021, 0.4977, 0.0862], ["In", 0.7547, 0.7481, 0.084], ["P", 0.1246, 0.3719, 0.0404], ["P", 0.3882, 0.1217, 0.0408], ["P", 0.1126, 0.8738, 0.0407], ["P", 0.387, 0.6151, 0.0441], ["P", 0.6175, 0.3721, 0.0445], ["P", 0.8866, 0.1169, 0.0387], ["P", 0.6211, 0.8826, 0.0446], ["P", 0.8927, 0.6241, 0.0403], ["Ga", 0.0206, 0.2323, 0.0013], ["In", 0.2549, 0.9909, 0.0002], ["Ga", 0.9936, 0.7588, 0.9967], ["In", 0.2701, 0.4858, 0.9969], ["Ga", 0.5131, 0.244, 0.0015], ["In", 0.7435, 0.9979, 0.9946], ["Ga", 0.4972, 0.7564, 0.0104], ["In", 0.7353, 0.5138, 0.0051], ["O", 0.1388, 0.6257, 0.9852], ["O", 0.2555, 0.7558, 0.9223], ["O", 0.1969, 0.3561, 0.565], ["O", 0.1629, 0.6351, 0.8665], ["O", 0.5779, 0.9234, 0.5989], ["O", 0.1841, 0.5974, 0.5475], ["O", 0.2715, 0.5047, 0.9341], ["Ta", 0.0152, 0.7604, 0.584], ["O", 0.8402, 0.9053, 0.7873], ["O", 0.334, 0.7421, 0.6581], ["O", 0.4289, 0.3396, 0.5223], ["Ta", 0.8934, 0.4143, 0.9222], ["Ta", 0.2983, 0.7328, 0.53], ["O", 0.9353, 0.0094, 0.9114], ["O", 0.3951, 0.4057, 0.4465], ["O", 0.6093, 0.331, 0.4808], ["Ta", 0.0538, 0.1677, 0.7179], ["O", 0.4621, 0.8507, 0.75], ["O", 0.0879, 0.0701, 0.7611], ["Ta", 0.1673, 0.0413, 0.8135], ["O", 0.7507, 0.9868, 0.5309], ["Ta", 0.9691, 0.3239, 0.4878], ["Ta", 0.2022, 0.9926, 0.5812], ["O", 0.9709, 0.7893, 0.8741], ["O", 0.0139, 0.5189, 0.9156], ["O", 0.1416, 0.8675, 0.8147], ["Ta", 0.1703, 0.7612, 0.6773], ["O", 0.5689, 0.5335, 0.5422], ["Ta", 0.2807, 0.3647, 0.8098], ["O", 0.2275, 0.0685, 0.8649], ["O", 0.5578, 0.6825, 0.6292], ["O", 0.478, 0.9243, 0.6714], ["O", 0.3977, 0.3202, 0.7727], ["O", 0.2331, 0.1461, 0.6025], ["O", 0.0958, 0.4741, 0.6285], ["O", 0.2206, 0.7992, 0.4792], ["Ta", 0.0881, 0.4878, 0.5711], ["O", 0.7552, 0.4968, 0.9416], ["Ta", 0.5106, 0.5582, 0.594], ["O", 0.1126, 0.584, 0.4436], ["Ta", 0.614, 0.0954, 0.9153], ["O", 0.0378, 0.3438, 0.705], ["O", 0.8061, 0.9755, 0.6903], ["O", 0.3551, 0.3874, 0.8575], ["O", 0.9636, 0.6081, 0.5759], ["Ta", 0.9596, 0.8591, 0.8242], ["O", 0.3341, 0.9239, 0.605], ["Ta", 0.4213, 0.3759, 0.9151], ["Ta", 0.5886, 0.2866, 0.6403], ["O", 0.8033, 0.9053, 0.8588], ["Ta", 0.1858, 0.1364, 0.9168], ["O", 0.9335, 0.3206, 0.9647], ["O", 0.3796, 0.6036, 0.5008], ["O", 0.194, 0.5049, 0.799], ["O", 0.5791, 0.5606, 0.4498], ["O", 0.3264, 0.7198, 0.8015], ["Ta", 0.3619, 0.2795, 0.7181], ["O", 0.5112, 0.7563, 0.9176], ["Ta", 0.4513, 0.8177, 0.6265], ["O", 0.77, 0.172, 0.9106], ["O", 0.7097, 0.9591, 0.9334], ["O", 0.9802, 0.4003, 0.538], ["O", 0.3969, 0.8497, 0.9809], ["O", 0.1151, 0.2745, 0.4722], ["O", 0.1713, 0.8196, 0.5594], ["Ta", 0.5059, 0.2021, 0.4982], ["O", 0.5799, 0.8746, 0.8145], ["Ta", 0.7525, 0.1044, 0.7199], ["O", 0.1257, 0.7218, 0.626], ["O", 0.3587, 0.1414, 0.4789], ["O", 0.0107, 0.7498, 0.9416], ["Ta", 0.9259, 0.9492, 0.649], ["O", 0.4554, 0.2372, 0.6112], ["Ta", 0.3796, 0.8717, 0.9213], ["O", 0.0095, 0.0266, 0.8364], ["O", 0.243, 0.899, 0.706], ["Ta", 0.7119, 0.9871, 0.8187], ["Ta", 0.4886, 0.4768, 0.4939], ["Ta", 0.1451, 0.4479, 0.6836], ["O", 0.3243, 0.9926, 0.7892], ["O", 0.1918, 0.2303, 0.8091], ["O", 0.6164, 0.1449, 0.9755], ["O", 0.7546, 0.7191, 0.9089], ["O", 0.0134, 0.0876, 0.6723], ["O", 0.2553, 0.3364, 0.6556], ["Ta", 0.8379, 0.8812, 0.5], ["Ta", 0.6761, 0.0384, 0.5798], ["O", 0.2648, 0.4242, 0.7221], ["O", 0.3802, 0.8739, 0.8632], ["O", 0.0546, 0.9583, 0.6052], ["O", 0.137, 0.6124, 0.7001], ["O", 0.7432, 0.7617, 0.4825], ["O", 0.8104, 0.1289, 0.829], ["Ta", 0.167, 0.6684, 0.8148], ["O", 0.6753, 0.2054, 0.6845], ["O", 0.4269, 0.362, 0.9734], ["O", 0.6682, 0.0598, 0.7644], ["O", 0.8149, 0.0145, 0.6104], ["O", 0.3807, 0.465, 0.6016], ["O", 0.4073, 0.7023, 0.5763], ["O", 0.1295, 0.1432, 0.9734], ["O", 0.9109, 0.4249, 0.4494], ["O", 0.1978, 0.0386, 0.5286], ["O", 0.8643, 0.8579, 0.9776], ["Ta", 0.2775, 0.9697, 0.4804], ["O", 0.6095, 0.6498, 0.9826], ["O", 0.8823, 0.3322, 0.8752], ["O", 0.482, 0.3306, 0.6845], ["O", 0.5611, 0.1168, 0.5404], ["O", 0.1554, 0.0259, 0.4471], ["O", 0.2919, 0.2553, 0.9186], ["O", 0.4286, 0.1212, 0.7229], ["O", 0.6754, 0.1916, 0.6045], ["Ta", 0.8709, 0.855, 0.9173], ["O", 0.4684, 0.0147, 0.9237], ["Ta", 0.6208, 0.6398, 0.9262], ["Ta", 0.3004, 0.3009, 0.6041], ["Ta", 0.4154, 0.8611, 0.8087], ["O", 0.5294, 0.5097, 0.9067], ["O", 0.3722, 0.8795, 0.5235], ["O", 0.8966, 0.8034, 0.6197], ["Ta", 0.8965, 0.1478, 0.8765], ["O", 0.2467, 0.9833, 0.9378], ["O", 0.6133, 0.4384, 0.621], ["O", 0.8854, 0.1835, 0.7357], ["O", 0.8539, 0.2102, 0.4838], ["O", 0.9501, 0.8212, 0.5335], ["O", 0.3948, 0.9312, 0.4435], ["O", 0.2175, 0.1923, 0.7115], ["O", 0.5309, 0.2591, 0.9083], ["O", 0.0535, 0.2045, 0.8937], ["O", 0.5878, 0.1165, 0.452], ["Ta", 0.1475, 0.6326, 0.9288], ["O", 0.9116, 0.9411, 0.4562], ["Ta", 0.3926, 0.958, 0.7175], ["O", 0.0102, 0.7051, 0.7996], ["O", 0.0283, 0.8497, 0.6819], ["O", 0.6138, 0.0591, 0.8604]]}, "structure_after_r2scan": {"lattice_angstrom": [[11.355, 0.0, 0.0], [0.0, 11.355, 0.0], [0.0, 0.0, 33.564]], "sites_fractional": [["Ga", 0.0233, 0.0129, 0.4163], ["In", 0.251, 0.256, 0.4335], ["Ga", 0.0088, 0.5109, 0.4153], ["In", 0.2154, 0.7165, 0.4244], ["Ga", 0.5057, 0.0189, 0.4166], ["In", 0.7264, 0.2437, 0.4355], ["Ga", 0.4828, 0.4824, 0.41], ["In", 0.6944, 0.6998, 0.4274], ["P", 0.1195, 0.3677, 0.3803], ["P", 0.3796, 0.1415, 0.3799], ["P", 0.113, 0.8638, 0.3782], ["P", 0.3789, 0.6332, 0.3796], ["P", 0.6201, 0.3616, 0.3797], ["P", 0.8851, 0.1405, 0.3846], ["P", 0.6159, 0.8705, 0.3828], ["P", 0.8706, 0.6317, 0.3824], ["Ga", 0.0002, 0.2509, 0.3384], ["In", 0.251, 0.0003, 0.3396], ["Ga", 0.9928, 0.7484, 0.3375], ["In", 0.2479, 0.4976, 0.3381], ["Ga", 0.4989, 0.2487, 0.3365], ["In", 0.7574, 0.0022, 0.3413], ["Ga", 0.4999, 0.7539, 0.3377], ["In", 0.7502, 0.4979, 0.3383], ["P", 0.1144, 0.125, 0.296], ["P", 0.3856, 0.375, 0.296], ["P", 0.1144, 0.625, 0.296], ["P", 0.3856, 0.875, 0.296], ["P", 0.6144, 0.125, 0.296], ["P", 0.8856, 0.375, 0.296], ["P", 0.6144, 0.625, 0.296], ["P", 0.8856, 0.875, 0.296], ["Ga", 0.0, 0.0, 0.2537], ["In", 0.25, 0.25, 0.2537], ["Ga", 0.0, 0.5, 0.2537], ["In", 0.25, 0.75, 0.2537], ["Ga", 0.5, 0.0, 0.2537], ["In", 0.75, 0.25, 0.2537], ["Ga", 0.5, 0.5, 0.2537], ["In", 0.75, 0.75, 0.2537], ["P", 0.1144, 0.375, 0.2114], ["P", 0.3856, 0.125, 0.2114], ["P", 0.1144, 0.875, 0.2114], ["P", 0.3856, 0.625, 0.2114], ["P", 0.6144, 0.375, 0.2114], ["P", 0.8856, 0.125, 0.2114], ["P", 0.6144, 0.875, 0.2114], ["P", 0.8856, 0.625, 0.2114], ["Ga", 0.0, 0.25, 0.1692], ["In", 0.25, 0.0, 0.1692], ["Ga", 0.0, 0.75, 0.1692], ["In", 0.25, 0.5, 0.1692], ["Ga", 0.5, 0.25, 0.1692], ["In", 0.75, 0.0, 0.1692], ["Ga", 0.5, 0.75, 0.1692], ["In", 0.75, 0.5, 0.1692], ["P", 0.1144, 0.125, 0.1269], ["P", 0.3856, 0.375, 0.1269], ["P", 0.1144, 0.625, 0.1269], ["P", 0.3856, 0.875, 0.1269], ["P", 0.6144, 0.125, 0.1269], ["P", 0.8856, 0.375, 0.1269], ["P", 0.6144, 0.625, 0.1269], ["P", 0.8856, 0.875, 0.1269], ["Ga", 0.999, 0.9992, 0.0838], ["In", 0.2517, 0.2483, 0.0844], ["Ga", 0.0035, 0.498, 0.0838], ["In", 0.2475, 0.7494, 0.0836], ["Ga", 0.4993, 0.0019, 0.0856], ["In", 0.7563, 0.2453, 0.0842], ["Ga", 0.5015, 0.4984, 0.0863], ["In", 0.7537, 0.7489, 0.0842], ["P", 0.1209, 0.3746, 0.0413], ["P", 0.3878, 0.1239, 0.0418], ["P", 0.1101, 0.8739, 0.0409], ["P", 0.3856, 0.6166, 0.0445], ["P", 0.6178, 0.3751, 0.0446], ["P", 0.8842, 0.1183, 0.0397], ["P", 0.6196, 0.8842, 0.0453], ["P", 0.8916, 0.6248, 0.0409], ["Ga", 0.0148, 0.2368, 0.0027], ["In", 0.2521, 0.9949, 0.002], ["Ga", 0.9944, 0.7556, 0.9965], ["In", 0.263, 0.4915, 0.9982], ["Ga", 0.5104, 0.2484, 0.0026], ["In", 0.7407, 0.0018, 0.9957], ["Ga", 0.4966, 0.7574, 0.011], ["In", 0.7364, 0.515, 0.0045], ["O", 0.1304, 0.6293, 0.9851], ["O", 0.2491, 0.7606, 0.9237], ["O", 0.2081, 0.3931, 0.5581], ["O", 0.1584, 0.6478, 0.866], ["O", 0.5906, 0.9443, 0.5983], ["O", 0.1624, 0.6268, 0.5479], ["O", 0.2672, 0.5105, 0.9351], ["Ta", 0.0198, 0.7532, 0.5786], ["O", 0.8348, 0.9052, 0.792], ["O", 0.3449, 0.7491, 0.6517], ["O", 0.4306, 0.3448, 0.5302], ["Ta", 0.8917, 0.4143, 0.9222], ["Ta", 0.2903, 0.7432, 0.5316], ["O", 0.9525, 0.0087, 0.9169], ["O", 0.3918, 0.4044, 0.45], ["O", 0.6025, 0.3402, 0.4825], ["Ta", 0.0751, 0.1838, 0.7185], ["O", 0.4716, 0.8592, 0.7527], ["O", 0.1067, 0.0832, 0.7616], ["Ta", 0.1759, 0.0522, 0.8155], ["O", 0.7681, 0.9967, 0.5316], ["Ta", 0.9623, 0.3232, 0.4885], ["Ta", 0.217, 0.0076, 0.5717], ["O", 0.9497, 0.7919, 0.8726], ["O", 0.0154, 0.5167, 0.9146], ["O", 0.1461, 0.8785, 0.8167], ["Ta", 0.1874, 0.7613, 0.6718], ["O", 0.5764, 0.5467, 0.5396], ["Ta", 0.2823, 0.3762, 0.8123], ["O", 0.2278, 0.0772, 0.8676], ["O", 0.5718, 0.7043, 0.6233], ["O", 0.4958, 0.921, 0.6712], ["O", 0.4025, 0.338, 0.7751], ["O", 0.2812, 0.1648, 0.5776], ["O", 0.0812, 0.4744, 0.6244], ["O", 0.2319, 0.808, 0.479], ["Ta", 0.0774, 0.4919, 0.5692], ["O", 0.7549, 0.5025, 0.9409], ["Ta", 0.5334, 0.5704, 0.5931], ["O", 0.1112, 0.5898, 0.4458], ["Ta", 0.6096, 0.104, 0.9159], ["O", 0.0639, 0.3567, 0.7041], ["O", 0.8399, 0.9901, 0.6892], ["O", 0.3526, 0.3978, 0.8605], ["O", 0.9475, 0.6084, 0.5743], ["Ta", 0.9636, 0.8701, 0.8254], ["O", 0.3402, 0.9445, 0.6063], ["Ta", 0.4147, 0.3813, 0.9177], ["Ta", 0.6096, 0.3005, 0.6401], ["O", 0.8157, 0.9588, 0.8637], ["Ta", 0.1779, 0.1411, 0.9196], ["O", 0.9277, 0.3259, 0.9667], ["O", 0.3687, 0.6064, 0.504], ["O", 0.2002, 0.5155, 0.7981], ["O", 0.5704, 0.5663, 0.4519], ["O", 0.3311, 0.7311, 0.8024], ["Ta", 0.3896, 0.2854, 0.7213], ["O", 0.5035, 0.7543, 0.9207], ["Ta", 0.4604, 0.8387, 0.6213], ["O", 0.772, 0.1671, 0.9123], ["O", 0.7111, 0.9627, 0.9349], ["O", 0.9734, 0.3913, 0.5405], ["O", 0.3938, 0.8513, 0.9828], ["O", 0.1073, 0.2755, 0.4726], ["O", 0.1675, 0.8355, 0.5602], ["Ta", 0.5078, 0.2086, 0.4992], ["O", 0.5867, 0.8901, 0.8178], ["Ta", 0.7769, 0.114, 0.7183], ["O", 0.1277, 0.7189, 0.6225], ["O", 0.3558, 0.1499, 0.4823], ["O", 0.005, 0.7518, 0.9405], ["Ta", 0.9579, 0.9706, 0.6451], ["O", 0.4732, 0.2583, 0.6145], ["Ta", 0.3761, 0.8727, 0.9236], ["O", 0.0134, 0.0375, 0.836], ["O", 0.2608, 0.894, 0.7056], ["Ta", 0.7148, 0.0107, 0.8186], ["Ta", 0.482, 0.4847, 0.4953], ["Ta", 0.1683, 0.4456, 0.675], ["O", 0.3336, 0.0048, 0.7949], ["O", 0.1945, 0.2414, 0.8114], ["O", 0.6138, 0.1515, 0.9758], ["O", 0.7461, 0.7303, 0.9087], ["O", 0.0401, 0.1067, 0.6726], ["O", 0.2516, 0.3396, 0.6374], ["Ta", 0.8463, 0.8905, 0.4978], ["Ta", 0.6947, 0.055, 0.5793], ["O", 0.3039, 0.4283, 0.7071], ["O", 0.3827, 0.8753, 0.8656], ["O", 0.0826, 0.0061, 0.605], ["O", 0.1592, 0.6101, 0.6931], ["O", 0.7421, 0.7801, 0.4796], ["O", 0.8116, 0.1502, 0.8268], ["Ta", 0.1716, 0.6807, 0.8142], ["O", 0.7014, 0.2091, 0.6812], ["O", 0.4204, 0.3664, 0.9756], ["O", 0.6863, 0.0697, 0.7624], ["O", 0.8309, 0.0336, 0.6107], ["O", 0.3969, 0.49, 0.5999], ["O", 0.4122, 0.729, 0.5717], ["O", 0.1257, 0.1466, 0.9761], ["O", 0.9102, 0.4316, 0.4518], ["O", 0.1613, 0.0446, 0.5203], ["O", 0.8622, 0.8579, 0.9794], ["Ta", 0.2739, 0.986, 0.4792], ["O", 0.6113, 0.6533, 0.9836], ["O", 0.8747, 0.3294, 0.8768], ["O", 0.5132, 0.3308, 0.6883], ["O", 0.5722, 0.1259, 0.5399], ["O", 0.168, 0.053, 0.4398], ["O", 0.2811, 0.2628, 0.9212], ["O", 0.4411, 0.1208, 0.7237], ["O", 0.6926, 0.212, 0.6012], ["Ta", 0.8666, 0.8654, 0.9202], ["O", 0.4738, 0.0116, 0.9248], ["Ta", 0.6198, 0.6429, 0.9271], ["Ta", 0.329, 0.3199, 0.5886], ["Ta", 0.4231, 0.8713, 0.8114], ["O", 0.5249, 0.5103, 0.9097], ["O", 0.3419, 0.9176, 0.5299], ["O", 0.9196, 0.8283, 0.6136], ["Ta", 0.8941, 0.1382, 0.877], ["O", 0.2481, 0.9899, 0.9395], ["O", 0.6307, 0.4561, 0.6211], ["O", 0.906, 0.1981, 0.7352], ["O", 0.8446, 0.2123, 0.483], ["O", 0.9554, 0.8134, 0.5283], ["O", 0.4042, 0.9389, 0.4483], ["O", 0.2404, 0.2104, 0.7115], ["O", 0.5223, 0.2608, 0.9106], ["O", 0.0452, 0.2064, 0.8953], ["O", 0.5851, 0.1248, 0.4526], ["Ta", 0.1418, 0.6351, 0.9281], ["O", 0.9251, 0.9531, 0.4556], ["Ta", 0.4085, 0.9572, 0.7161], ["O", 0.0174, 0.7205, 0.7981], ["O", 0.0505, 0.8624, 0.676], ["O", 0.6108, 0.0799, 0.8599]]}, "definitions": "The barrier for holes is the channel's valence edge less the insulator's, and that for electrons is the insulator's conduction edge less the channel's. By our own rule, the glass's valence edge passes over one filled level for every 20 anions, which in oxides usually puts it 0.2 to 0.7 eV under the highest, and with nitrogen can put it further. Its conduction edge passes over up to as many empty levels that are spread over fewer than ten atoms.", "run_times": ["r²SCAN and HSE06 on the channel's crystal in our DFT code (8 atoms): 85 s on 16 vCPUs (Intel Xeon).", "melt, quench and vibrations of the glass with PET-MAD, 6 runs (98 atoms): 900 to 1,981 s each on 4 vCPUs (AMD EPYC, Intel Xeon).", "r²SCAN relaxation of the glass in our DFT code, 6 runs (98 atoms): 135 to 507 s each on 16 vCPUs (AMD EPYC, Intel Xeon).", "levels of the glass in our DFT code, once with HSE06 and twice with dielectric-dependent PBE0, 6 runs (98 atoms): 205 to 414 s each on 16 vCPUs (AMD EPYC).", "melt and quench of the insulator on the channel with PET-MAD, 10 runs (226 atoms): 549 to 1,226 s each on 16 vCPUs (AMD EPYC, Intel Xeon).", "r²SCAN relaxation of the stack in our DFT code, 10 runs (226 atoms): 208 to 638 s each on 16 vCPUs (AMD EPYC, Intel Xeon)."]}